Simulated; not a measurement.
{"formula": "TiMo2Ga", "space_group": "Ama2", "property": "optical response and colour of a metal", "method": {"name": "r²SCAN", "program": "dft", "known_error": "In our tests on 21 metals, its reflectance near 633 nm missed the measured one by 4 percentage points in the median, but by 19 to 28 in copper, TiN and AuAl₂, and in an earlier test by 38 in VN."}, "notes": ["The spectrum is that of independent particles, without local fields or spin–orbit coupling. The free electrons' damping isn't calculated, but taken as 0.1 eV. The transitions between bands are smeared by 0.1 eV, and their lifetimes, which would smooth peaks and dips, are left out.", "A reflectance is a flat surface's at normal incidence, and the colour is that of its mirror reflection in daylight. They and ε are means over polarisations. The film is free-standing and has that mean ε, and the sunlight is AM1.5G. The sphere is far smaller than the wavelength, and a value for a range is a mean over photon energy.", "The lowest plasmon is taken as the first energy at which ε₁ rises through zero with an ε₂ under 2, or under 5 if that zero is sharp. The strongest peak of energy loss can lie far higher. Over 8 eV ε₁ often grazes zero, so the plasmon can be many eV wide, and another zero could have counted. Its energy hasn't been tested against measurement."], "values": {"unscreened_plasma_energy_of_free_electrons_eV": 3.05, "least_unscreened_plasma_energy_over_polarisations_eV": 2.8, "polarisation_of_plasmon_and_onset": "along b", "lowest_plasmon_eV": 20.47, "interband_onset_eV": null, "reflectance_percent": {"450 nm": 58, "550 nm": 56, "633 nm": 59, "650 nm": 59}, "permittivity_at_633_nm": {"ε1": 2.5, "ε2": 30}, "interband_ε2": {"0.5 eV": 100, "0.75 eV": 61, "1 eV": 42, "1.25 eV": 35, "1.5 eV": 35, "2 eV": 29, "3 eV": 23, "5 eV": 9.8}, "colour_CIELAB": {"L*": 80, "a*": 2, "b*": -1, "C*": 3}, "sunlight_absorbed_by_an_opaque_piece_percent": 39, "daylight_through_a_10_nm_film_percent": 16, "width_of_hyperbolic_range_eV": 0.0, "absorption_of_a_small_sphere_in_water_um2_per_um3": {"400 to 700 nm": 9.7, "700 to 1350 nm": 3.9}, "mean_interband_ε2_from_800_to_2500_nm": 50}, "structure": {"cell": {"a": 4.992, "b": 6.955, "c": 7.036}, "sites": [["Ti", "4b", 0.25, 0.1298, 0], ["Mo", "4a", 0, 0, 0.3861], ["Mo", "4b", 0.25, 0.3717, 0.2536], ["Ga", "4b", 0.25, 0.2526, 0.6305]], "relaxed_in": "r²SCAN", "starting_structure": "a calculated one from the Open Quantum Materials Database"}, "ground_state": {"method": "r²SCAN", "program": "dft", "energy_above_hull_meV_per_atom": 48, "magnetic_order": "none"}, "notes_on_the_results": {"notes": ["The free electrons' plasma energy is 3.05 eV (2.8 along a, 3.4 along b and 2.9 along c). The plasmon is given for light polarised along b, where the crystal conducts best. That polarisation's ε₁ first rises through zero at 1.26 eV, but with an ε₂ of 32 that is too damped to count as a plasmon. The lowest zero that is sharp, or has little loss, is the plasmon at 20.47 eV.", "For light polarised along b, the ε₂ of the transitions between bands is already over 1 at 0.3 eV, the lowest energy that is looked at, so no onset is given. A clear window, in which it stays under 1 just above the plasmon, is looked for only where the plasmon lies under 5 eV.", "At 633 nm, depending on the polarisation, it reflects 60% along a, 56% along b and 60% along c, a contrast of 4 points.", "The absorption of a small sphere of it in water has no strong, clear peak between 0.5 and 5 eV, but rises to 54 μm² per μm³ by 5 eV. The sphere's plasmon needs ε₁ near −3.5 and a small ε₂.", "From 2.54 eV to 2.81 eV, ε₁ is negative for one polarisation and positive for another, and that is the widest of several such stretches. But to count as hyperbolic it has to be larger in size than ε₂ in both, and no such range is 0.05 eV wide. Within that stretch it comes nearest at 2.64 eV, where ε is −2.9 + 27i along a, 2.7 + 27i along b and 1.9 + 27i along c."]}, "run_times": {"this_property": ["r²SCAN single point with independent-particle optics (8 atoms, 500 k-points, 122 bands, k·p interpolation between the k-points): 2.6 min on 4 vCPUs (AMD EPYC)."]}}